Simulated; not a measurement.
{"material": "P-6m2 WN(10-10) on P4₂/mnm IrO₂(110)", "family": "joints between two conductors", "design": {"substrate": "IrO2", "film": "WN", "fit": 1}, "method": "One abrupt interface between two stoichiometric slabs in vacuum, at 0 K, with the film strained to the substrate. Indices are on the axes of each space group's standard setting. Each crystal was relaxed beforehand in r²SCAN+rVV10 in VASP. The learned potential PET-MAD ranked its faces and endings, and with D3 chose the arrangement, and but for magnetic metals and some other magnets set the film's thinning and inner displacements and each slab's far face, which DFT holds as they are. r²SCAN+rVV10 in our DFT code (PAW, 480 eV, dipole correction) relaxed up to 6 Å on each side of the interface, and the same atoms of each slab alone, for up to three pairs of endings. The values are those of the pair with the highest work of separation less the cost of its two cuts, which is the potential's less what the bare slabs gain in DFT.", "check_against_measurements": {"summary": "The works were compared with published values for 30 pairs. The 6 pairs of solid elements, whose values rest on estimated surface energies, were 0.27 J/m² off (root mean square), but the 24 of a metal on a carbide, nitride or boride, mostly measured as liquid drops and then raised by 28% (the median by which the solid metals' calculated surface energies exceed their liquids' measured surface tensions), were 1.3 J/m² too high on average, and their differences hardly beat predicting none (1.15 against 1.26 J/m²). The work functions of 41 faces, nearly all of elements, were 0.31 eV off, and 0.11 eV too low on average. Works between other compounds, and the distance, are unchecked. About a fifth of the library was added after this comparison: most of its magnets, ordered alloys and semimetals, every crystal of over 24 atoms, and those with Pr, Nd or a noble gas.", "properties": {"work of separation": {"bar": "missed, with an error in a change of 1.18 J/m², against a bar of 0.45 and 1.44 for predicting no change", "least_change_taken_as_resolved": "1.45 J/m²"}, "contact potential": {"bar": "missed, with an error in a change of 0.41 eV, against a bar of 0.30 and 0.82 for predicting no change", "least_change_taken_as_resolved": "0.45 eV"}}}, "warnings": ["Nothing tests how far the two crystals would react in time, or whether this interface could be grown. Other faces, endings or oxygen contents can give very different values."], "substrate": {"formula": "IrO2", "space_group": "P4_2/mnm", "lattice_lengths_A": [4.47, 4.47, 3.159], "face": "(110)", "cells_in_the_ending": 1, "outer_planes_before_relaxing": "O, Ir₂O₂ at 1.2 Å, O at 2.4 Å", "on_the_relaxed_bare_face": "each element's outermost atom lies at a depth of 0.0 Å for O and 1.2 Å for Ir", "bare_work_function_eV": 6.04}, "film": {"formula": "WN", "space_group": "P-6m2", "lattice_lengths_A": [2.845, 2.845, 2.888], "face": "(10-10)", "cells_in_the_ending": 1, "outer_planes_before_relaxing": "N, W at 0.8 Å, N at 2.5 Å", "on_the_relaxed_bare_face": "each element's outermost atom lies at a depth of 0.0 Å for N and 0.7 Å for W", "note": "The lattice lengths are the unstrained crystal's, and the bare levels the strained film's.", "bare_work_function_eV": 5.02}, "fit": "5 cells of WN(10-10) on 2 of IrO₂(110), with [2-423] along [001], in 39.9 Å² and 98 atoms; the film is strained by −0.7% and −2.1% in the plane and +1.6% along its normal", "values": {"work_of_separation_J_per_m2": 1.77, "shortest_distance_across_A": 1.95, "contact_potential_eV": -1.02}, "standard_errors": {}, "definitions": {"work_of_separation_J_per_m2": "The energy to part the interface into two relaxed slabs, with the film still strained.", "shortest_distance_across_A": "The shortest distance between an atom of the substrate and one of the film.", "contact_potential_eV": "The film's work function less the substrate's, on the bare faces that join."}, "search": ["the learned potential PET-MAD, with D3's dispersion, relaxed 32 placings, and has a work of separation of 1.28 J/m² for this one", "IrO₂ ends, before relaxing and in one cell of its face, in O, Ir₂O₂ at 1.2 Å, O at 2.4 Å", "WN ends, before relaxing and in one cell of its face, in N, W at 0.8 Å, N at 2.5 Å"], "other_endings": [], "bonding": "shortest distance across 1.95 Å (W–O, the film's atom first); contacts within 1.17 times their covalent radii and 0.7 Å of both atoms' shortest: W–O 5.0 per nm² at 1.95 Å, N–Ir 5.0 per nm² at 2.35 Å", "structure": {"cell_A": [[6.318, 0.0, 0.0], [0.0, 6.322, 0.0], [0.0, 0.0, 38.4]], "symbols": "O Ir Ir O O O O Ir Ir O O O O Ir Ir O O O O Ir Ir O O O O Ir Ir O O O O Ir Ir O O O O Ir Ir O O O O Ir Ir O O O W N W N W N W N W N W N W N W N W N W N W N W N W N W N W N W N W N W N W N W N W N W N W N W N W N", "substrate_atoms": 48, "positions_from_the_learned_potential_A": [[6.32, 0.02, 7.27], [6.32, 3.18, 8.5], [1.58, 0.02, 8.41], [1.58, 1.98, 8.38], [1.58, 4.38, 8.37], [6.32, 0.01, 9.67], [6.32, 3.14, 10.42], [0.0, 6.32, 11.61], [1.58, 3.16, 11.62], [1.58, 5.11, 11.6], [1.58, 1.21, 11.61], [0.0, 3.16, 12.84], [0.0, 0.0, 13.58], [0.01, 3.15, 14.77], [1.58, 6.32, 14.82], [1.58, 1.94, 14.77], [1.58, 4.37, 14.77], [6.32, 6.29, 16.06], [0.02, 3.08, 16.69], [0.01, 0.05, 18.03], [1.58, 3.15, 17.91], [1.53, 5.1, 18.03], [1.63, 1.2, 18.03], [6.24, 2.88, 19.07], [3.16, 0.02, 7.27], [3.16, 3.18, 8.5], [4.74, 0.02, 8.41], [4.74, 1.98, 8.38], [4.74, 4.38, 8.37], [3.16, 0.01, 9.67], [3.16, 3.14, 10.42], [3.16, 6.32, 11.61], [4.74, 3.16, 11.62], [4.74, 5.11, 11.6], [4.74, 1.21, 11.61], [3.16, 3.16, 12.84], [3.16, 0.0, 13.58], [3.15, 3.16, 14.77], [4.74, 6.32, 14.82], [4.74, 1.95, 14.79], [4.74, 4.37, 14.79], [3.16, 0.03, 16.06], [3.14, 3.23, 16.69], [3.15, 6.25, 18.03], [4.74, 3.16, 17.85], [4.78, 5.11, 17.98], [4.7, 1.2, 17.97], [3.24, 3.43, 19.07], [3.46, 3.79, 31.13], [2.83, 5.69, 30.4], [2.2, 4.43, 28.73], [1.57, 0.0, 27.87], [3.46, 3.79, 26.22], [2.83, 5.69, 25.38], [2.18, 4.43, 23.73], [1.57, 6.32, 22.91], [3.46, 3.79, 20.98], [2.88, 5.78, 20.35], [4.72, 6.32, 31.13], [4.09, 1.9, 30.4], [3.46, 0.64, 28.73], [2.83, 2.53, 27.87], [4.72, 6.32, 26.22], [4.09, 1.89, 25.38], [3.47, 0.64, 23.74], [2.85, 2.53, 22.93], [4.73, 6.31, 21.3], [4.09, 1.79, 20.62], [5.99, 2.53, 31.13], [5.35, 4.43, 30.4], [4.72, 3.16, 28.73], [4.09, 5.06, 27.87], [5.99, 2.53, 26.22], [5.36, 4.42, 25.38], [4.73, 3.16, 23.72], [4.08, 5.06, 22.94], [6.01, 2.52, 20.98], [5.38, 4.52, 20.62], [0.93, 5.06, 31.13], [0.3, 0.63, 30.4], [5.99, 5.69, 28.73], [5.36, 1.27, 27.87], [0.93, 5.06, 26.22], [0.3, 0.63, 25.38], [5.99, 5.68, 23.74], [5.38, 1.26, 22.94], [0.94, 5.05, 21.26], [0.27, 0.52, 20.35], [2.2, 1.26, 31.13], [1.56, 3.16, 30.4], [0.93, 1.9, 28.73], [0.3, 3.8, 27.87], [2.2, 1.26, 26.22], [1.56, 3.16, 25.38], [0.96, 1.89, 23.73], [0.29, 3.78, 22.93], [2.21, 1.26, 21.26], [1.58, 3.15, 20.71]], "relaxed_positions_A": [[6.32, 0.02, 7.27], [6.32, 3.18, 8.5], [1.58, 0.02, 8.41], [1.58, 1.98, 8.38], [1.58, 4.38, 8.37], [6.32, 0.01, 9.67], [6.32, 3.14, 10.42], [0.0, 6.32, 11.61], [1.58, 3.16, 11.62], [1.58, 5.11, 11.6], [1.58, 1.21, 11.61], [0.0, 3.16, 12.84], [0.0, 0.0, 13.58], [0.0, 3.15, 14.76], [1.58, 6.32, 14.82], [1.58, 1.95, 14.77], [1.57, 4.37, 14.77], [6.31, 6.29, 16.06], [0.02, 3.07, 16.68], [0.01, 0.04, 18.04], [1.58, 3.16, 17.89], [1.54, 5.1, 18.0], [1.62, 1.21, 18.0], [6.24, 2.89, 19.05], [3.16, 0.02, 7.27], [3.16, 3.18, 8.5], [4.74, 0.02, 8.41], [4.74, 1.98, 8.38], [4.74, 4.38, 8.37], [3.16, 0.01, 9.67], [3.16, 3.14, 10.42], [3.16, 6.32, 11.61], [4.74, 3.16, 11.62], [4.74, 5.11, 11.6], [4.74, 1.21, 11.61], [3.16, 3.16, 12.84], [3.16, 0.0, 13.58], [3.15, 3.17, 14.76], [4.74, 6.32, 14.82], [4.73, 1.95, 14.79], [4.74, 4.37, 14.78], [3.16, 0.03, 16.06], [3.14, 3.25, 16.68], [3.15, 6.27, 18.04], [4.74, 3.16, 17.84], [4.77, 5.11, 17.96], [4.7, 1.21, 17.96], [3.23, 3.42, 19.05], [3.47, 3.79, 31.12], [2.84, 5.69, 30.38], [2.21, 4.42, 28.72], [1.58, -0.0, 27.86], [3.47, 3.79, 26.21], [2.84, 5.68, 25.36], [2.19, 4.42, 23.71], [1.58, 6.32, 22.9], [3.49, 3.79, 20.95], [2.89, 5.81, 20.33], [4.74, 6.32, 31.12], [4.1, 1.89, 30.38], [3.47, 0.63, 28.72], [2.84, 2.53, 27.86], [4.74, 6.32, 26.21], [4.1, 1.89, 25.36], [3.47, 0.64, 23.73], [2.86, 2.52, 22.93], [4.74, 6.32, 21.29], [4.09, 1.78, 20.62], [6.0, 2.52, 31.12], [5.37, 4.42, 30.38], [4.73, 3.16, 28.72], [4.1, 5.06, 27.86], [6.0, 2.52, 26.21], [5.37, 4.42, 25.36], [4.74, 3.16, 23.7], [4.08, 5.07, 22.93], [5.98, 2.52, 20.95], [5.38, 4.53, 20.62], [0.95, 5.05, 31.12], [0.31, 0.63, 30.38], [6.0, 5.69, 28.72], [5.37, 1.26, 27.86], [0.94, 5.05, 26.21], [0.31, 0.63, 25.36], [6.0, 5.67, 23.73], [5.39, 1.24, 22.93], [0.95, 5.04, 21.28], [0.26, 0.51, 20.33], [2.21, 1.26, 31.12], [1.58, 3.16, 30.38], [0.94, 1.9, 28.72], [0.31, 3.79, 27.86], [2.21, 1.26, 26.21], [1.58, 3.15, 25.36], [0.97, 1.89, 23.71], [0.3, 3.79, 22.93], [2.2, 1.27, 21.28], [1.58, 3.16, 20.73]], "largest_force_eV_per_A": 0.058}, "run_times": ["structure search with the learned potential PET-MAD and D3 (98 atoms): 203 s on 16 vCPUs (AMD EPYC).", "r²SCAN+rVV10 relaxation of a slab in our DFT code, 3 runs (48 to 98 atoms): 59 to 179 s each on 16 vCPUs (AMD EPYC, Intel Xeon).", "r²SCAN+rVV10 single point of a slab in our DFT code, 3 runs (48 to 98 atoms): 35 to 278 s each on 16 vCPUs (AMD EPYC, Intel Xeon)."]}